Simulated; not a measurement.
{"formula": "PdS6Br2", "space_group": "P-1", "property": "electric field gradients and quadrupole couplings", "method": {"name": "r²SCAN+rVV10", "program": "dft", "known_error": "In our tests on 74 crystals, 83 quadrupole couplings of various elements lay typically 10% from the measured ones, and within 25% four times in five, though small ones can be far off."}, "notes": ["The gradients are for atoms at rest. Vzz is the tensor's principal value of largest size. A coupling is the size of eQVzz/h, for the isotope's tabulated quadrupole moment Q (Stone, IAEA, INDC(NDS)-0833, 2021). A site's number counts its element's sites in the structure's order.", "The remaining notes are on the crystal's structure and ground state.", "In our tests on compounds of Rh, Ir, Pd, Pt or Au with oxygen or a halogen, the gap in r²SCAN+rVV10 was typically 30 to 50% narrower than HSE06's, which may itself be too wide."], "structure": {"cell": {"a": 4.262, "b": 7.251, "c": 7.703, "alpha": 64.25, "beta": 85.54, "gamma": 82.88}, "sites": [["Pd", "1a", 0, 0, 0], ["S", "2i", 0.0601, 0.513, 0.7399], ["S", "2i", 0.1373, 0.2373, 0.4902], ["S", "2i", 0.1429, 0.7264, 0.2859], ["Br", "2i", 0.4073, 0.832, 0.8572]], "relaxed_in": "r²SCAN+rVV10", "starting_structure": "a calculated one, made by putting other elements into a structure from the Materials Project or the Crystallography Open Database and relaxing it with the learned potential PET-OMat"}, "values": {"sites": {"Pd": {"Vzz_1e21_V_per_m2": null}, "S1": {"Vzz_1e21_V_per_m2": -29.2, "asymmetry": 0.44, "isotope": "33S", "quadrupole_coupling_size_MHz": 49.0, "highest_NQR_line_MHz": 25.3}, "S2": {"Vzz_1e21_V_per_m2": -29.3, "asymmetry": 0.42, "isotope": "33S", "quadrupole_coupling_size_MHz": 49.2, "highest_NQR_line_MHz": 25.3}, "S3": {"Vzz_1e21_V_per_m2": -19.1, "asymmetry": 0.42, "isotope": "33S", "quadrupole_coupling_size_MHz": 32.1, "highest_NQR_line_MHz": 16.5}, "Br": {"Vzz_1e21_V_per_m2": 40.6, "asymmetry": 0.09, "Vzz_axis": "towards a neighbouring Pd", "isotope": "79Br", "quadrupole_coupling_size_MHz": 303, "highest_NQR_line_MHz": 152}}}, "ground_state": {"method": "r²SCAN+rVV10", "program": "dft", "energy_above_hull_meV_per_atom": 10, "magnetic_order": "none"}, "notes_on_the_results": {"notes": ["In 10²¹ V/m², Vzz comes out as −15.1 (asymmetry 0.09) at Pd. That isn't given as a value, since it's what is left of large parts that cancel, on which our codes have disagreed.", "By Löwdin's projections, Br's p orbital along the axis of Vzz holds 1.58 electrons, and the two across it 1.92 each on average. These counts move charge from anions to cations, so they compare only between sites with like neighbours, and to about 0.03 electron. In our tests such counts followed large changes of a gradient, but not always those of about 10%."]}, "run_times": {"this_property": ["r²SCAN+rVV10 single point with electric field gradients (9 atoms, 180 k-points): 8 s on 16 vCPUs (Intel Xeon).", "r²SCAN+rVV10 single point (9 atoms, 180 k-points): 14 s on 16 vCPUs (Intel Xeon).", "Together these used 5.9 vCPU-minutes."]}}